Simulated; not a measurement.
{"formula": "Y5Pd2Au", "space_group": "I4/mcm", "property": "plasma frequency and Fermi velocity", "method": {"name": "r²SCAN", "program": "The DFT code and BoltzTraP2 26.3.1", "known_error": "In our tests on 28 metals, its plasma frequencies missed the measured ones by 13% in the median and were mostly too high, most of all in the magnets Fe and FeSn, at 1.7 and 2.6 times the measured."}, "notes": ["BoltzTraP2 interpolated the bands from 2555 irreducible k-points. The sums over the Fermi surface are at 300 K, without spin–orbit coupling. The plasma frequency is Drude's, unscreened. All electrons are taken to have one mean free path λ, which isn't calculated. Correlations that make electrons heavier are left out.", "These are the figures of the magnetic order that is given, and can change much with that order."], "caution": "The crystal's structure or ground state is in some doubt; see the notes after the results.", "values": {"plasma_frequency_eV": 2.0, "rms_fermi_velocity_1e5_m_per_s": 2.14, "resistivity_times_mean_free_path_1e-16_ohm_m2": 28.8, "lowest_plasma_frequency_eV": 1.96, "highest_plasma_frequency_eV": 2.09, "resistivity_times_mean_free_path_along_best_axis_1e-16_ohm_m2": 27.3, "resistivity_times_mean_free_path_along_worst_axis_1e-16_ohm_m2": 29.7, "spin_polarisation_of_current_percent": -2}, "structure": {"cell": {"a": 7.736, "c": 13.31}, "sites": [["Y", "4c", 0, 0, 0], ["Y", "16l", 0.1624, 0.6624, 0.144], ["Pd", "8h", 0.3673, 0.8673, 0], ["Au", "4a", 0, 0, 0.25]], "relaxed_in": "r²SCAN", "starting_structure": "a calculated one from the Alexandria database"}, "ground_state": {"method": "r²SCAN", "program": "dft", "energy_above_hull_meV_per_atom": 37, "magnetic_order": "ferromagnetic", "kind_of_order_is_decided_in_this_method": false}, "notes_on_the_results": {"notes": ["The plasma frequency is 1.96 eV in the ab plane and 2.09 along c, with a root mean square of 2.00.", "The resistivity times λ is 29.7 × 10⁻¹⁶ Ω m² in the ab plane and 27.3 along c, with a harmonic mean of 28.8.", "The mean plasma frequency is 1.41 eV for the majority spin and 1.43 eV for the minority spin, which add in squares. In these sums the two spins have 0.43 and 0.41 states per eV and atom, with root-mean-square velocities of 2.10 and 2.19 × 10⁵ m/s. With one relaxation time, the current's spin polarisation is 2%, in favour of the minority spin.", "The remaining notes are on the crystal's structure and ground state.", "The magnetic order is undecided, since the lowest states are too close to rank with confidence. DFT often gives a metal weak moments that the real one lacks, so this one's may not be real."]}, "run_times": {"this_property": ["r²SCAN single point with band energies, 19 runs (16 atoms, 245 k-points, spin-polarised): from 35 s (bands at 27 k-points) to 2.5 min (bands at 320 k-points) on 16 vCPUs, summing to 29 min.", "BoltzTraP2, band interpolation and Boltzmann transport, 6 runs (16 atoms): from 5 s (20 bands, 27 irreducible k-points) to 68 s (23 bands, 2,555 irreducible k-points) on 4 vCPUs (AMD EPYC), summing to 1.7 min.", "Together these used 7.8 vCPU-hours."]}}